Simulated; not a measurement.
{"formula": "Ta3MnFe2", "space_group": "Cmmm", "property": "orbital make-up of the electronic states", "method": {"name": "r²SCAN, with Löwdin's projections of the states", "program": "our DFT code", "known_error": "In our tests on 61 crystals, our DFT code and VASP agreed within 0.05 eV on a centre and 1 point on a share nine times in ten, but another choice of orbitals often changes a share by 10 to 60% of itself, and typically moves a centre by 0.1 eV, or by 0.3 for an early metal's d and 0.7 for a metal's p."}, "notes": ["Our DFT code projects the states on free atoms' orbitals, made orthogonal by Löwdin's method, and our own script averages over energy, so counts and shares are approximate.", "A shell's centre is the mean energy of the middle 80% of its filled states, over all its element's atoms, and its marks are the means around their 10% and 90% points. Its count includes its share of the bonds, so a formally empty shell has one too.", "Energies are from the Fermi level, and states are counted down to −12 eV, or −17 for Ta 5d. A shell may have gaps between its marks, so its centre is a mean and needn't be a level. Weight in a distant band can pull a mark far out, and the centre too.", "Densities of states are of both spins, and are converged to about 5%, except beside narrow peaks and in dips. Those at the Fermi level are averaged over about 0.1 eV, so beside a steep edge they take in its tail.", "The rest of the states lies in shells that aren't named, such as most elements' outer s, or in no orbital, as between the atoms. Most metals' empty p shells aren't projected on, so their neighbours' counts and shares take in part of that weight.", "These states are calculated without spin–orbit coupling, which would split Ta 5d.", "The remaining notes are on the crystal's structure and ground state.", "r²SCAN puts the magnetic metals Cr, Fe and Co too low in energy beside many of their compounds, so one that has been made can seem unstable, most of all where that element is among its competing phases.", "r²SCAN can give a metal moments that are too large, or that the real one lacks, and can choose the wrong order."], "values": {"filled_shells": {"Ta 5d": {"electrons_per_atom": 4.0, "centre_eV": -2.84, "lower_mark_eV": -4.8, "upper_mark_eV": -1.0}, "Mn 3d": {"electrons_per_atom": 6.0, "centre_eV": -1.97, "lower_mark_eV": -3.8, "upper_mark_eV": -0.9}, "Fe 3d": {"electrons_per_atom": 6.9, "centre_eV": -2.17, "lower_mark_eV": -4.0, "upper_mark_eV": -0.7}}, "states_at_the_fermi_level_per_eV_per_atom": 0.57, "mean_states_per_eV_per_atom_in_ranges_from_the_fermi_level": {"−1.5 to 0 eV": 1.02, "−0.3 to 0 eV": 0.59, "0 to 0.3 eV": 0.6, "0 to 1.5 eV": 0.84}, "shares_at_the_fermi_level_percent": {"Ta 5d": 42, "Fe 3d": 31, "Mn 3d": 11, "the rest": 16}, "states_at_the_fermi_level_per_eV_per_atom_of_its_element": {"Ta 5d": 0.48, "Mn 3d": 0.37, "Fe 3d": 0.54}}, "structure": {"cell": {"a": 4.328, "b": 12.975, "c": 6.089}, "sites": [["Ta", "4k", 0, 0, 0.2496], ["Ta", "8n", 0, 0.333, 0.2491], ["Mn", "4i", 0, 0.167, 0], ["Fe", "2b", 0.5, 0, 0], ["Fe", "2c", 0.5, 0, 0.5], ["Fe", "4j", 0, 0.1668, 0.5]], "relaxed_in": "r²SCAN", "starting_structure": "a calculated one from the Alexandria database"}, "ground_state": {"method": "r²SCAN", "program": "our DFT code", "energy_above_hull_meV_per_atom": 44, "magnetic_order": "ferromagnetic"}, "notes_on_the_results": {"notes": ["Within 1.5 eV of the Fermi level the density of states, per eV and atom and averaged over about 0.1 eV, is highest (1.66) at −1.20 eV. Within 1.5 eV of the Fermi level it is lowest (0.55) at −0.10 eV."]}, "run_times": {"this_property": ["Our DFT code, r²SCAN single point with density of states (12 atoms, 486 k-points, 2,816-point k-mesh for the density of states, spin-polarised): 1.8 min on 16 vCPUs (AMD EPYC)."]}}